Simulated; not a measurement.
{"formula": "PCl5", "space_group": "P4/n", "property": "band gap", "method": {"name": "HSE06, without phonons or spin–orbit coupling, but for the values that name the coupling", "program": "dft", "known_error": ""}, "notes": ["The remaining notes are on the crystal's structure and ground state.", "A real form can lie above another if it is made at high pressure or temperature. DFT can also misrank two forms, as r²SCAN puts rutile above anatase, and hcp Co above bcc."], "structure": {"origin_choice": 2, "cell": {"a": 9.059, "c": 7.504}, "sites": [["P", "2a", 0.25, 0.75, 0], ["P", "2c", 0.25, 0.25, 0.3822], ["Cl", "2c", 0.25, 0.25, 0.0972], ["Cl", "2c", 0.25, 0.25, 0.675], ["Cl", "8g", 0.0268, 0.1686, 0.3865], ["Cl", "8g", 0.0811, 0.7998, 0.1493]], "relaxed_in": "r²SCAN+rVV10", "starting_structure": "a measured one from the Crystallography Open Database"}, "values": {"band_gap_eV": 3.17, "gap_type": "direct", "valence_top_at": "Γ", "conduction_bottom_at": "Γ", "least_direct_gap_eV": 3.17, "band_gap_with_spin_orbit_eV": 3.17}, "ground_state": {"method": "r²SCAN+rVV10", "program": "dft", "energy_above_hull_meV_per_atom": 8, "band_gap_eV": 2.17, "magnetic_order": "none"}, "notes_on_the_results": {"notes": ["Spin–orbit coupling doesn't change the gap in r²SCAN on this structure, and so is taken not to change HSE06's.", "The remaining notes are on the crystal's structure and ground state.", "The crystal lies 8 meV per atom above another structure of this formula, one from the Materials Project in space group C2/m, made of separate Cl, PCl₄ and PCl₆ groups."]}, "run_times": {"this_property": ["HSE06 single point with band energies (24 atoms, 3×3×3 k-mesh, bands at 6 k-points): 28 s on 16 vCPUs (AMD EPYC).", "r²SCAN single point (24 atoms, 3×3×3 k-mesh): 21 s on 4 vCPUs (Intel Xeon).", "r²SCAN single point (24 atoms, 72 k-points): 7 s on 16 vCPUs (AMD EPYC).", "r²SCAN single point with band energies, 2 runs (24 atoms, 3×3×3 k-mesh): 4 s (bands at 12 k-points) and 7 s (bands at 30 k-points) on 16 vCPUs (AMD EPYC).", "r²SCAN+SOC single point with band energies (24 atoms, 3×3×3 k-mesh, with a search for the band edges over many further k-points): 14 s on 16 vCPUs (AMD EPYC).", "Together these used 17 vCPU-minutes.", "Of these, the runs added for a study of the band edges with spin–orbit coupling (methods run: r²SCAN, r²SCAN+SOC) used 9.9 vCPU-minutes.", "A calculation may also rest on runs that weren't added for it."]}}